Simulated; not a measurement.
{"formula": "MnIn(BF4)F2", "space_group": "C2", "property": "magnetic ordering temperature, exchange couplings and magnons", "method": {"name": "r²SCAN+U (U = 1.7 eV on Mn) fit to collinear orders' energies, with a classical Monte Carlo", "program": "The DFT code and UppASD 6.0.2", "known_error": "On oxides and fluorides with a U it was mostly too low, and came within a quarter of the measured ordering temperature for 7 of 9 in our first test but only 1 of 11 in a second, where it gave 0.1 to 2 times the measured one, and it was far too high for a ferromagnetic iodide."}, "notes": ["These values belong to the calculated collinear order, which may well not be the real one, and another order would have others.", "The couplings are from the energies of collinear orders, with the relaxed crystal held. 20 runs were made, in cells of up to 36 atoms. The k-meshes have 16 to 40 points.", "The model leaves out anisotropy, which can hold a collinear order against a small gain.", "The Curie–Weiss temperature is much rougher than an ordering temperature, and can have the wrong sign where couplings compete.", "A coupling's neighbours are the number of such pairs that an atom of its first site has, on average.", "With the same couplings, quantum spins S would have mean-field and Curie–Weiss temperatures (S + 1)/S times as large as these classical ones.", "With a U the couplings and magnons may still be too strong. Classical spins order too low, which can hide that in the temperature.", "The remaining notes are on the crystal's structure and ground state.", "In our tests on five chlorides and bromides, the gap in r²SCAN with a U was up to 1.5 eV too narrow. We have tested no fluoride, whose gap may be several eV too narrow.", "r²SCAN+U can choose the wrong magnetic order, or give one to a crystal that really has none."], "caution": "Some of these results are doubtful; see the notes after them.", "values": {"curie_temperature_K": null, "mean_field_temperature_K": null, "curie_weiss_temperature_K": -0.66, "model_keeps_the_order": false, "magnon_bandwidth_meV": null, "mean_spins_with_what_they_induce_μB": {"Mn": 5.0}, "chief_couplings": [{"pair": "Mn–Mn", "distance_Å": 5.19, "neighbours": 2, "J_meV": 0.0}, {"pair": "Mn–Mn", "distance_Å": 5.53, "neighbours": 4, "J_meV": -0.03}, {"pair": "Mn–Mn", "distance_Å": 6.49, "neighbours": 2, "J_meV": 0.0}, {"pair": "Mn–Mn", "distance_Å": 7.27, "neighbours": 2, "J_meV": -0.03}, {"pair": "Mn–Mn", "distance_Å": 8.04, "neighbours": 4, "J_meV": 0.0}, {"pair": "Mn–Mn", "distance_Å": 8.99, "neighbours": 4, "J_meV": 0.0}]}, "structure": {"cell": {"a": 5.193, "b": 9.758, "c": 6.492, "beta": 103.93}, "sites": [["Mn", "2a", 0, 0, 0], ["In", "2b", 0, 0.6518, 0.5], ["B", "2a", 0, 0.3004, 0], ["F", "4c", 0.1141, 0.214, 0.8731], ["F", "4c", 0.1992, 0.3829, 0.1244], ["F", "4c", 0.2428, 0.4958, 0.7261]], "relaxed_in": "r²SCAN+U (U = 1.7 eV on Mn)", "starting_structure": "a calculated one from the Alexandria database"}, "ground_state": {"method": "r²SCAN+U", "program": "dft", "energy_above_hull_meV_per_atom": 120, "magnetic_order": "ferromagnetic", "kind_of_order_is_decided_in_this_method": false}, "notes_on_the_results": {"notes": ["They are fitted to E = −Σ J e·e over pairs of unit vectors, so a positive J favours parallel spins. There are 7 couplings, out to 9.2 Å, which take in those of longer bonds. Of the couplings, 1 is too small to tell from none, and taken as none. The fit misses the energies by 0.00 meV per spin, where those energies span 0.19 meV per spin. One of the orders lies 0.19 meV per spin below the calculated order.", "All of one atom's couplings add up to: Mn −0.17 meV.", "Cooled in UppASD, the model ends in another collinear order, 0.19 meV per spin below this order. In that state the Mn–Mn pairs at 5.53 Å that are parallel in this order have a mean cosine of −1.00, and the Mn–Mn pairs at 7.27 Å that are parallel in this order have a mean cosine of −1.00.", "In a classical Monte Carlo (UppASD) the cooled state orders at 0.59 K, against 0.80 K in mean field. Since that state isn't the collinear order that was calculated, neither of its temperatures is given as a value.", "The remaining notes are on the crystal's structure and ground state.", "The magnetic order is undecided, since the lowest states are too close to rank with confidence.", "The gap depends on the order: in r²SCAN+U and on the same k-points, another state, with opposed spins and no net moment, has a gap that is 0.08 eV wider."]}, "run_times": {"this_property": ["r²SCAN+U single point, 6 runs (18 atoms, spin-polarised): from 17 s (30 k-points) to 28 s (40 k-points) on 4 vCPUs (AMD EPYC), summing to 2.4 min.", "r²SCAN+U single point, 14 runs (spin-polarised): from 10 s (18 atoms, 36 k-points) to 28 s (36 atoms, 18 k-points) on 16 vCPUs, summing to 4.2 min.", "UppASD, classical Heisenberg Monte Carlo temperature scan with the model's ground state (1 spin and 9 couplings per cell, supercells of some thousands of spins): 26 s on 16 vCPUs (Intel Xeon).", "Together these used 84 vCPU-minutes."]}}